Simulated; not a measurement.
{"step": "HfH(NH2)F* → Hf(NH2)F* + H*", "face": "HfN(100)", "about": "Part of a network of reactions for the thermal atomic layer deposition of HfN on itself. The slab was cut from the crystal at rev-vdW-DF2's lattice (a = 4.529 Å), and is 6.9 Å thick, with its lowest 50% of atoms held and Hf and N outermost. In rev-vdW-DF2 it had the lowest surface energy of 6 endings with the film's own formula, of 6 low-index faces that aren't polar, each in its smallest cell. In rev-vdW-DF2's tests of this slab with Cl, CO and an adatom, a finer k-mesh than the energies' moved an energy of adsorption by up to 0.02 eV (1.1%), a wider cell (where the site was the same) by 0.01 eV (0.6%), and more held layers by 0.07 eV (3.0%), where the percentages are of those energies' mean size. Its low work function can bring the program's warning of density in the vacuum, but 7.5 Å more vacuum moved the energies of NH₃, NH₂ and Br by at most 0.001 eV (0.1% of their binding). Vibrations are taken on a rigid slab, so by the reduced mass the stretch of a bond to one of its N, other than H's, can be a quarter or more too low.", "method": "Plane-wave PAW DFT in our DFT code. rev-vdW-DF2 made the structures and vibrations, from starts that learned potentials proposed, and r²SCAN+rVV10, optB88-vdW and RPBE are single points on those structures. optB88-vdW is close kin to rev-vdW-DF2, so their agreement shows little, and RPBE has no dispersion, so it binds large fragments too weakly. A star marks what is adsorbed. Each fragment is alone in its cell on a clean face, where a film that grows is crowded and rough. Energies are electronic, with no zero-point energy unless they say so. The slab is Hf40N40, with its lowest 40 atoms held, in a cell of 1.03 nm² by 25 Å, with a dipole correction. Its k-mesh is 2×2 shifted for structures and 3×3 for energies, which are extrapolated from a Gaussian smearing of 0.2 eV. Each energy had a search for lower electronic states. rev-vdW-DF2's also tested for a magnet, and the other methods have spin only where it found one. Wavenumbers are with the slab held still, so by the reduced mass the stretch of a bond to one of its atoms is too low, by up to about half where that atom is much the lighter. Reactants and products are each at their lowest found, and apart, from runs that aren't among those timed here. Atoms count as bonded within 1.22 times the sum of their covalent radii plus 0.1 Å, and hollows of different stacking aren't told apart.", "search": "The learned potential PET-MAD began 18 scans and 40 guesses with the bonds half made, and refined the lowest, which it also tried at 24 other places. Another learned potential climbed from 32 copies of the lowest tops. DFT tried 1 of the lowest paths, and a lower one may exist. Moves between sites and conformers are taken to be faster than the step. One calculator jumped between all these structures, which is the likely cause of any warning on its trajectory's energy.", "known_errors": ["Against 15 barriers of small molecules on Ru, Rh, Ir and NiAl, derived from measurements (three are those of functionals that match molecular beams, one of them RPBE), the mean absolute error was 0.41 eV (46% of the mean size) in rev-vdW-DF2, 0.50 (55%) in r²SCAN+rVV10, 0.35 (39%) in optB88-vdW and 0.16 (18%) in RPBE. On average rev-vdW-DF2 put the 7 from the gas 0.56 eV (77%) too low, the 5 splittings on the surface 0.29 eV (31%) too low and the 3 recombinations 0.28 eV (22%) too high. In rev-vdW-DF2, 29 differences between them of over 0.2 eV (0.87 on average) were 58% off, and 86% had the right sign. So rev-vdW-DF2 missed our pass mark (0.2 eV and 25%, with differences under 50% off and 85% right in sign). RPBE met it. Trends between faces are barely tested. No measured case had a halogen, a precursor or a large ligand, or was on Mo or a silicide.", "In all 26 whole reactions that were checked against tabulated enthalpies (of metal halides, carbonyls and RuO₄), all four methods put the way from the gaseous precursor to the film too far uphill, by a mean 1.6 to 1.9 eV a molecule (47% to 57% of the mean size). Their spread doesn't show this error, and how it's shared among the steps is unknown.", "A random 162 steps were searched again on PET-MAD alone, about three times as hard and from another seed. In rev-vdW-DF2 its top was over 0.1 eV lower (about 14% of a typical barrier) in 24, and that much higher in 11. Only 10 of the lower ones were converged saddles that lead to the products, and those were at most 0.5 eV lower.", "As a test of the program alone, VASP made r²SCAN+rVV10 single points on the same structures for 1099 steps of smaller fragments without spin. Its barriers differed from our DFT code's by a mean 0.004 eV (0.6% of their mean size), and by at most 0.03."], "outcome": "The top is a saddle that was converged on DFT's forces, with a negative curvature along its mode. DFT relaxations from its two sides gave the structures before and after it. Those could stop at 0.05 eV/Å, so either may be a shelf and no true minimum.", "top_above_the_reactants_eV": {"rev-vdW-DF2": 0.68, "r²SCAN+rVV10": 0.7, "optB88-vdW": 0.65, "RPBE": 0.67, "range": "0.05 eV, 7% of their mean size (0.05 eV without RPBE)"}, "reaction_energy_eV": {"rev-vdW-DF2": 0.31, "r²SCAN+rVV10": 0.26, "optB88-vdW": 0.26, "RPBE": 0.22, "range": "0.09 eV, 34% of their mean size (0.05 eV without RPBE)", "signs": "agree"}, "rates": {"about": "By transition-state theory, at kT/h over the highest in free energy of the top and the two sides, with no tunnelling, diffusion or count of equivalent paths. Where two fragments meet, a constant is per site, and is to be multiplied by both coverages. The adsorbate's atoms vibrate harmonically on a rigid slab, with imaginary modes and those under 50 cm⁻¹ raised to that, which understates the entropy of what is loosely bound.", "°C": [200, 300, 400], "forward": {"rev-vdW-DF2_zero_point_change_to_the_top_eV": -0.06, "rev-vdW-DF2_prefactor_over_the_top_at_300_°C_per_s": "1.2e+13", "log10_rate_constant_per_s": {"rev-vdW-DF2": [6.5, 7.7, 8.5], "r²SCAN+rVV10": [6.3, 7.5, 8.4], "optB88-vdW": [6.7, 7.9, 8.7], "RPBE": [6.5, 7.7, 8.6], "range": [0.4, 0.4, 0.3], "range_without_RPBE": [0.4, 0.4, 0.3]}}, "backward": {"rev-vdW-DF2_zero_point_change_to_the_top_eV": -0.02, "rev-vdW-DF2_prefactor_over_the_top_at_300_°C_per_s": "5.9e+12", "log10_rate_constant_per_s": {"rev-vdW-DF2": [9.1, 9.8, 10.2], "r²SCAN+rVV10": [8.4, 9.2, 9.7], "optB88-vdW": [8.8, 9.5, 10.0], "RPBE": [8.2, 9.0, 9.6], "range": [0.9, 0.8, 0.6], "range_without_RPBE": [0.7, 0.6, 0.5]}}}, "in_rev-vdW-DF2": {"apart": {"HfH(NH2)F*": "Hf to 4 Hf and 1 N; F to 1 Hf; H to 1 Hf; N to 1 Hf", "Hf(NH2)F*": "Hf to 4 Hf and 1 N; F to 1 Hf; N to 1 Hf", "H*": "H to 1 Hf"}, "along_the_path": {"before": {"eV_against_the_top_on_the_structures_mesh": -0.69, "parting_Hf1–H3_Å": 2.02, "bonded": "Hf to 4 Hf and 1 N; F to 1 Hf; H to 1 Hf; N to 1 Hf"}, "top": {"eV_against_the_top_on_the_structures_mesh": 0.0, "parting_Hf1–H3_Å": 3.4, "bonded": "Hf to 4 Hf and 1 N; F to 1 Hf; H to 1 Hf; N to 1 Hf"}, "after": {"eV_against_the_top_on_the_structures_mesh": -0.36, "parting_Hf1–H3_Å": 5.07, "bonded": "Hf to 4 Hf and 1 N; F to 1 Hf; H to 1 Hf; N to 1 Hf"}}, "at_the_top": {"bonds_to_the_slab_Å": {"Hf1–N(s)": [2.04], "Hf1–Hf(s)": [3.06, 3.1, 3.13, 3.15], "F2–Hf(s)": [2.25], "H3–Hf(s)": [2.01], "N4–Hf(s)": [2.34]}, "own_bonds_Å": {"Hf1–F2": 2.07, "Hf1–N4": 2.16, "N4–H5": 1.03, "N4–H6": 1.03}, "bader_charge_e": -0.77, "bader_charges_e": {"Hf1": 1.26, "F2": -0.8, "H3": -0.57, "N4": -1.36, "H5": 0.35, "H6": 0.34}, "work_function_eV": {"clean": 2.87, "with_it": 2.98}, "d_band_centre_of_the_bonded_atoms_when_clean_eV": 1.44, "largest_move_of_a_slab_atom_Å": 0.24, "wavenumbers_cm-1": "309i 71 91 124 140 165 244 300 435 436 482 614 643 729 1170 1459 3323 3408", "structure_Å": "Hf1 0.00 0.00 2.03; F2 1.81 -0.98 2.19; H3 -2.31 -2.47 1.70; N4 -1.96 0.87 2.31; H5 -2.69 0.27 2.72; H6 -2.04 1.80 2.74; Hf(s) 0.97 2.03 -0.04; Hf(s) 2.01 -1.11 -0.05; Hf(s) -2.15 0.98 -0.02; Hf(s) -1.19 -2.16 0.06; N(s) -0.07 -0.08 -0.01"}}, "run_times": ["a search for a fragment's poses with the learned potential PET-MAD (86 atoms): 389 s on 16 vCPUs (AMD EPYC).", "a search for a step's saddles with the learned potential PET-MAD (86 atoms): 330 s on 16 vCPUs (AMD EPYC).", "rev-vdW-DF2 search for a saddle and its ends in our DFT code, with the learned potential PET-MAD choosing the steps (86 atoms): 1,650 s on 16 vCPUs (Intel Xeon).", "rev-vdW-DF2 relaxation of a slab in our DFT code (80 atoms): 41 s on 16 vCPUs (AMD EPYC).", "rev-vdW-DF2 single point on a slab in our DFT code, with a search for lower electronic states, 3 runs (80 to 86 atoms): 50 to 1,369 s each on 16 vCPUs (AMD EPYC, Intel Xeon).", "r²SCAN+rVV10 single point on a slab in our DFT code, with a search for lower electronic states, 2 runs (80 to 86 atoms): 185 to 203 s each on 16 vCPUs (AMD EPYC).", "optB88-vdW single point on a slab in our DFT code, with a search for lower electronic states, 2 runs (80 to 86 atoms): 68 to 235 s each on 16 vCPUs (AMD EPYC, Intel Xeon).", "RPBE single point on a slab in our DFT code, with a search for lower electronic states, 2 runs (80 to 86 atoms): 60 to 70 s each on 16 vCPUs (AMD EPYC).", "searches for saddles and their ends with a learned potential, and not DFT (86 atoms): 30 s on one shared H100.", "rev-vdW-DF2 force constants of an adsorbate by finite differences in our DFT code (86 atoms): 723 s on 16 vCPUs (AMD EPYC)."]}